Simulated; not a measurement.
{"guest": "N", "face": "ε-TaN(10-11)", "about": "N in place of Ta, from the face inwards. That bears on whether it gathers at the face of a growing film of TaN, or is buried in it. The face was cut from the crystal with a = 5.21, c = 2.91 Å, with N outermost.", "method": "Plane-wave PAW DFT in VASP 6.6.1, with its usual datasets at 450 eV. rev-vdW-DF2 made the structures, from the proposals of the learned potential PET-MAD. RPBE, BEEF-vdW and r²SCAN+rVV10 are single points on those, with all lengths scaled to each one's own lattice. The face is an ideal one, in a small cell with no other defect, and energies are electronic unless they say otherwise. The slab is Ta45N45, 11.6 Å thick with its lowest 33 atoms held, in a cell of 0.84 nm² by 25.2 Å. Its k-mesh is 2×2 shifted for structures and 4×4 shifted for energies, which are extrapolated from a Gaussian smearing of 0.2 eV, and have a dipole correction. The slab's runs have no spin, and each state was tested for a magnet from one start in rev-vdW-DF2. Against rev-vdW-DF2's, lengths are +0.8% in RPBE, +0.4% in BEEF-vdW, -0.2% in r²SCAN+rVV10. The guest is counted from NH3 less 3/2 H2, in the gas, and the atom that it replaces from solid Ta, which needn't be in equilibrium with this compound.", "search": "One Ta atom was replaced in each of 4 of its planes, which belong to 2 unlike sublattices. Energies are compared within each. At each site, PET-MAD relaxed 32 starts up to 1.5 Å off the site, and DFT the lowest one or two that stayed within 2.4 Å of it and left the other atoms on theirs. Any structure in which whole planes of the film had slid was set aside, even if lower, since these values are for the unfaulted film. The guest may be lower between the atoms, on top of the face, or where a neighbour has filled the site, none of which is sought here, and nor is any barrier.", "known_errors": ["Our check against measurements, mostly quoted ones, had only lone atoms in pure metals, with no halogen and only two on a lattice site. It added the interstitials' zero-point energies. For the deepest H's energy against the enthalpy of solution in the bulk, in 14 cases (H), rev-vdW-DF2 was off by a mean 0.11 eV (24% of their mean size), and by 21% in the changes between them, which met our mark. The first figure is 42% in RPBE, 52% in BEEF-vdW and 23% in r²SCAN+rVV10. For the face's state against the deepest, beside the enthalpy of segregation, in 15 cases (C, S, Si and H), rev-vdW-DF2 was off by a mean 0.29 eV (23% of their mean size), and by 56% in the changes between them, which missed our mark. The first figure is 25% in RPBE, 25% in BEEF-vdW and 30% in r²SCAN+rVV10. Those on a lattice site were off by 0.70 eV (50%) and 0.75 eV (79%), against measurements that we had marked beforehand as weak.", "In random samples, the differences between a case's states and tops moved by a mean 0.01 eV (1% of their mean size) and at most 0.10 eV, in 174 cases, with two more k-points each way in rev-vdW-DF2. Lone atoms' formation energies then moved by a mean 0.01 eV (1% of their mean size) and at most 0.14 eV, in 171 cases. The Bader charges' grid wasn't tested.", "Our DFT code, a second code with its own datasets, differed on the energies between states and tops by a mean 0.02 eV (1% of their mean size) and at most 0.14 eV, in 122 cases, and in r²SCAN+rVV10 by a mean 0.02 eV (1% of their mean size) and at most 0.15 eV, in 122 cases. It didn't repeat the formation energies.", "On lattice sites, a larger slab moved those differences in rev-vdW-DF2 by a mean 0.11 eV (13% of their mean size) and at most 0.53 eV, in 18 cases, and the formation energies by a mean 0.09 eV (5% of their mean size) and at most 0.59 eV, in 20 cases.", "Between the atoms, a larger slab moved those differences in rev-vdW-DF2 by a mean 0.08 eV (4% of their mean size) and at most 0.37 eV, in 9 cases, and the formation energies by a mean 0.05 eV (4% of their mean size) and at most 0.20 eV, in 9 cases.", "With three times the starts, on the same potential, 1 of 119 states and 1 of 15 tops were new or over 0.05 eV lower."], "sites": [{"site_under_the_outermost_atoms_Å": 0.6, "sublattice": "A", "the_guest_lies": "beside or over the vacancy, rather than in it", "formation_energy_eV": {"rev-vdW-DF2": 2.99, "RPBE": 2.8, "BEEF-vdW": 2.62, "r²SCAN+rVV10": 3.27, "range": "0.65 eV, 22% of their mean size", "signs": "agree"}, "energy_over_that_at_3.7_Å_eV": {"rev-vdW-DF2": -3.83, "RPBE": -3.88, "BEEF-vdW": -3.91, "r²SCAN+rVV10": -3.91, "range": "0.08 eV, 2% of their mean size", "signs": "agree"}, "in_rev-vdW-DF2": {"move_off_the_site_Å": 2.07, "height_over_the_clean_face's_outermost_atoms_Å": 0.56, "nearest_neighbours_Å": {"N": [1.25], "Ta": [2.12]}, "bader_charge_e": -0.41, "largest_move_of_a_film_atom_Å": 0.21, "it_and_its_neighbours_Å": "N 0.00 0.00 0.56; N 1.11 0.41 0.15; Ta -0.49 0.94 -1.28"}}, {"site_under_the_outermost_atoms_Å": 0.9, "sublattice": "B", "the_guest_lies": "beside or over the vacancy, rather than in it", "formation_energy_eV": {"rev-vdW-DF2": 4.11, "RPBE": 3.94, "BEEF-vdW": 3.78, "r²SCAN+rVV10": 4.33, "range": "0.55 eV, 14% of their mean size", "signs": "agree"}, "energy_over_that_at_3.3_Å_eV": {"rev-vdW-DF2": -1.81, "RPBE": -1.89, "BEEF-vdW": -1.92, "r²SCAN+rVV10": -1.94, "range": "0.13 eV, 7% of their mean size", "signs": "agree"}, "in_rev-vdW-DF2": {"move_off_the_site_Å": 1.9, "height_over_the_clean_face's_outermost_atoms_Å": -0.37, "nearest_neighbours_Å": {"N": [1.47], "Ta": [2.06, 2.11]}, "bader_charge_e": -0.81, "largest_move_of_a_film_atom_Å": 1.17, "it_and_its_neighbours_Å": "N 0.00 0.00 -0.37; N -0.37 0.13 -1.78; Ta -1.42 1.49 -0.54; Ta 1.53 1.14 -1.26"}}, {"site_under_the_outermost_atoms_Å": 3.3, "sublattice": "B", "the_guest_lies": "beside or over the vacancy, rather than in it", "formation_energy_eV": {"rev-vdW-DF2": 5.92, "RPBE": 5.83, "BEEF-vdW": 5.7, "r²SCAN+rVV10": 6.27, "range": "0.57 eV, 10% of their mean size", "signs": "agree"}, "in_rev-vdW-DF2": {"move_off_the_site_Å": 1.73, "height_over_the_clean_face's_outermost_atoms_Å": -2.62, "nearest_neighbours_Å": {"Ta": [1.84, 2.1, 2.14]}, "bader_charge_e": -1.17, "largest_move_of_a_film_atom_Å": 0.33, "it_and_its_neighbours_Å": "N 0.00 0.00 -2.62; Ta -0.24 0.32 -0.82; Ta 1.95 -0.74 -2.87; Ta 0.50 1.80 -3.67"}}, {"site_under_the_outermost_atoms_Å": 3.7, "sublattice": "A", "the_guest_lies": "beside or over the vacancy, rather than in it", "formation_energy_eV": {"rev-vdW-DF2": 6.82, "RPBE": 6.68, "BEEF-vdW": 6.52, "r²SCAN+rVV10": 7.18, "range": "0.66 eV, 10% of their mean size", "signs": "agree"}, "in_rev-vdW-DF2": {"move_off_the_site_Å": 1.9, "height_over_the_clean_face's_outermost_atoms_Å": -2.46, "nearest_neighbours_Å": {"N": [1.47], "Ta": [1.97, 2.12, 2.21]}, "bader_charge_e": -0.9, "largest_move_of_a_film_atom_Å": 0.4, "it_and_its_neighbours_Å": "N 0.00 0.00 -2.46; N -0.30 1.36 -2.00; Ta -0.39 -0.32 -0.55; Ta -1.37 -1.35 -3.34; Ta 1.89 -1.07 -2.88"}}], "doubts": ["Some of these results are doubtful; see the notes after them."], "notes_on_the_results": {"doubts": ["The state at 0.6 Å isn't the lowest that was found. A structure with the guest over 2.4 Å from the site lies 1.99 eV lower, in rev-vdW-DF2 on the structures' mesh, and such structures weren't sought for themselves.", "The state at 0.9 Å isn't the lowest that was found. A structure with one of the film's atoms moved by over 1.5 Å lies 1.76 eV lower, in rev-vdW-DF2 on the structures' mesh, and such structures weren't sought for themselves.", "The state at 3.7 Å isn't the lowest that was found. A structure with one of the film's atoms moved by over 1.5 Å lies 2.69 eV lower, in rev-vdW-DF2 on the structures' mesh, and such structures weren't sought for themselves."]}, "run_times": ["rev-vdW-DF2 single points on a crystal at several volumes in VASP, 2 runs (1 to 6 atoms): 398 to 472 s each on 16 vCPUs (AMD EPYC).", "RPBE single points on a crystal at several volumes in VASP, 2 runs (1 to 6 atoms): 25 to 100 s each on 16 vCPUs (AMD EPYC).", "BEEF-vdW single points on a crystal at several volumes in VASP, 2 runs (1 to 6 atoms): 386 to 478 s each on 16 vCPUs (AMD EPYC).", "r²SCAN+rVV10 single points on a crystal at several volumes in VASP, 2 runs (1 to 6 atoms): 97 to 345 s each on 16 vCPUs (AMD EPYC, Intel Xeon).", "a search with the learned potential PET-MAD, 5 runs (90 atoms): 69 to 92 s each on 16 vCPUs (AMD EPYC, Intel Xeon).", "rev-vdW-DF2 relaxation of a slab in VASP, with the learned potential PET-MAD choosing the steps, 11 runs (90 atoms): 694 to 1,488 s each on 16 vCPUs (AMD EPYC, Intel Xeon).", "rev-vdW-DF2 single point on a slab in VASP, with Bader's charges by critic2, 5 runs (90 atoms): 811 to 1,852 s each on 16 vCPUs (AMD EPYC, Intel Xeon).", "RPBE, BEEF-vdW and r²SCAN+rVV10 single points on a slab in VASP, 5 runs (90 atoms): 3,193 to 5,511 s each on 16 vCPUs (AMD EPYC, Intel Xeon).", "rev-vdW-DF2 test for spin in VASP, 5 runs (90 atoms): 959 to 1,684 s each on 16 vCPUs (AMD EPYC, Intel Xeon).", "rev-vdW-DF2 relaxation of a molecule, and its single points in four functionals, in VASP, 2 runs (2 to 4 atoms): 132 to 197 s each on 16 vCPUs (AMD EPYC, Intel Xeon)."]}